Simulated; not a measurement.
{"series": "Rh adatoms on faces of Pt", "what_changes": "the face", "about": "These values are gathered from the members' own records, and the series may have further members that aren't given here. A pair of members is compared in the methods that have both. The methods disagree on it if two put it in opposite orders, each by more than any stated margin, and it's otherwise too close to tell if one is within that margin. Signs are counted likewise. A percentage is null where the mean size is within the margin. Agreement between methods doesn't show that they're right.", "quantities": [{"quantity": "barrier for hopping, in the easiest direction, in eV", "methods_and_checks": ["Plane-wave PAW in the DFT code. Sites and paths were searched on a learned potential that was corrected to each member's first method, and were converged in every semilocal one, while any hybrid's values are single points. A barrier for hopping is the highest saddle on the lowest route that was found from the adatom's lowest site to a copy of it, less that site's energy. On flat faces, mostly of metals, r²SCAN+rVV10's barriers have a median error of 26% against 87 measurements, which misses our mark of 20%."], "members": [{"member": "Pt(100)", "note": "Its own record lists a doubt.", "r²SCAN+rVV10": 1.154, "PBEsol": 1.232, "RPBE": 1.028}, {"member": "Pt(111)", "note": "Its own record lists a doubt.", "r²SCAN+rVV10": 0.165, "PBEsol": 0.247, "RPBE": 0.227}], "agreement": {"margin": 0.02, "all methods": {"on_each_member's_sign": {"agree": 2, "disagree": 0}, "on_each_pair's_order": {"agree": 1, "disagree": 0}}, "PBEsol against r²SCAN+rVV10": {"on_each_member's_sign": {"agree": 2, "disagree": 0}, "on_each_pair's_order": {"agree": 1, "disagree": 0}, "mean_difference": 0.08, "mean_absolute_difference_as_percent_of_the_mean_size": 12.1, "mean_absolute_difference_in_changes_between_members_as_percent_of_their_mean_size": 0.4}, "RPBE against r²SCAN+rVV10": {"on_each_member's_sign": {"agree": 2, "disagree": 0}, "on_each_pair's_order": {"agree": 1, "disagree": 0}, "mean_difference": -0.032, "mean_absolute_difference_as_percent_of_the_mean_size": 14.3, "mean_absolute_difference_in_changes_between_members_as_percent_of_their_mean_size": 19.0}}}, {"quantity": "adsorption energy, in eV", "methods_and_checks": ["Plane-wave PAW in the DFT code. Sites and paths were searched on a learned potential that was corrected to each member's first method, and were converged in every semilocal one, while any hybrid's values are single points. An adsorption energy is from the clean slab and the free atom, and is negative where the atom binds. Against 26 measured adsorption energies of metal atoms, nearly all on metals, r²SCAN+rVV10's median error is 26% (0.53 eV; always guessing the measured median gives 15%), and it binds too strongly in 21. That misses our mark of 10%."], "members": [{"member": "Pt(100)", "note": "Its own record lists a doubt.", "r²SCAN+rVV10": -5.16, "PBEsol": -5.826, "RPBE": -4.391}, {"member": "Pt(111)", "note": "Its own record lists a doubt.", "r²SCAN+rVV10": -4.167, "PBEsol": -4.803, "RPBE": -3.6}], "agreement": {"margin": 0.02, "all methods": {"on_each_member's_sign": {"agree": 2, "disagree": 0}, "on_each_pair's_order": {"agree": 1, "disagree": 0}}, "PBEsol against r²SCAN+rVV10": {"on_each_member's_sign": {"agree": 2, "disagree": 0}, "on_each_pair's_order": {"agree": 1, "disagree": 0}, "mean_difference": -0.651, "mean_absolute_difference_as_percent_of_the_mean_size": 14.0, "mean_absolute_difference_in_changes_between_members_as_percent_of_their_mean_size": 3.0}, "RPBE against r²SCAN+rVV10": {"on_each_member's_sign": {"agree": 2, "disagree": 0}, "on_each_pair's_order": {"agree": 1, "disagree": 0}, "mean_difference": 0.668, "mean_absolute_difference_as_percent_of_the_mean_size": 14.3, "mean_absolute_difference_in_changes_between_members_as_percent_of_their_mean_size": 20.3}}}]}